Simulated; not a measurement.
{"formula": "Au2GeBi", "space_group": "Pmmn", "property": "Mössbauer parameters", "of": {"nucleus": "197Au"}, "method": {"name": "r²SCAN", "program": "dft", "known_error": "Those of linear gold(I) were 11 to 38% too small, and those of square-planar gold(III) up to 1.9 mm/s off, most of all where the measured one is near zero."}, "notes": ["Spin–orbit coupling is left out, which can move the gradients at and beside Au and Bi. In our tests it moved some heavy elements' by next to nothing, and Bi's in Bi₂Se₃ by over half."], "values": {"sites": {"Au": {"isomer_shift_mm_per_s": null, "quadrupole_splitting_mm_per_s": -1.51, "Vzz_1e21_V_per_m2": -13.9, "asymmetry": 0.38, "Vzz_axis": "along b (towards a neighbouring Au)"}}}, "structure": {"origin_choice": 2, "cell": {"a": 4.225, "b": 5.582, "c": 7.643}, "sites": [["Au", "4e", 0.25, 0.5015, 0.211], ["Ge", "2a", 0.25, 0.25, 0.9134], ["Bi", "2b", 0.25, 0.75, 0.5791]], "relaxed_in": "r²SCAN", "starting_structure": "a calculated one from the Alexandria database"}, "ground_state": {"method": "r²SCAN", "program": "dft", "energy_above_hull_meV_per_atom": 60, "magnetic_order": "none"}, "notes_on_the_results": {"notes": ["The parameters are for atoms at rest. Velocities are for the γ ray of 77.3 keV. The splitting has the sign of eQVzz, for the ground level's tabulated quadrupole moment Q of +547 mb (Stone, IAEA, INDC(NDS)-0833, 2021).", "At Au the isomer shift comes out as +2.19 mm/s.", "By Löwdin's projections in the DFT code, Au's d orbitals hold 9.61 electrons, and dxy + dx²−y² − (dxz + dyz)/2 − dz² is 0.00, with z along the axis of Vzz. These counts move charge from anions to cations, so they compare only between sites with like neighbours, and to about 0.03 electron. A positive imbalance makes Vzz more positive, but uneven p orbitals, which aren't counted, often outweigh it.", "The isomer shift is against a source in Pt, from the density at the nucleus by a straight line that is fitted to the measured shifts of 12 sites. It misses those by nearly a fifth of their range, so the shift isn't given as a value."]}, "run_times": {"this_property": ["r²SCAN single point with electric field gradients (8 atoms, 2,288 k-points): 89 s on 4 vCPUs (Intel Xeon).", "r²SCAN single point with electric field gradients on a coarser k-mesh as a check (8 atoms, 1,056 k-points): 49 s on 4 vCPUs (Intel Xeon).", "r²SCAN single point (8 atoms, 490 k-points): 33 s on 4 vCPUs (AMD EPYC).", "Together these used 11 vCPU-minutes."]}}